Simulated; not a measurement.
{"fragment": "CH2N", "formula": "CH2N", "face": "η₂-CuAl(001)", "about": "Part of a network of reactions for the thermal atomic layer deposition of CuAl on itself. The slab was cut from the crystal at rev-vdW-DF2's lattice (a = 12.064, b = 4.085, c = 6.914 Å), and is 11.3 Å thick, with its lowest 70% of atoms held and Al and Cu outermost. That cell is monoclinic, with β = 124.9°. In rev-vdW-DF2 it had the lowest surface energy of 43 endings of 6 low-index faces that aren't polar, each in its smallest cell, at chemical potentials midway between those of the film's equilibria with its two neighbouring solids. In rev-vdW-DF2's tests of this slab with Cl, CO and an adatom, a finer k-mesh than the energies' moved an energy of adsorption by up to 0.02 eV (1.6%), a wider cell (where the site was the same) by 0.01 eV (1.1%), and more held layers by 0.05 eV (3.6%), where the percentages are of those energies' mean size. The film is taken to be this form of the crystal, though it may grow in another, or be amorphous.", "method": "Plane-wave PAW DFT. rev-vdW-DF2 made the structures and vibrations, from starts that learned potentials proposed, and r²SCAN+rVV10, optB88-vdW and RPBE are single points on those structures. optB88-vdW is close kin to rev-vdW-DF2, so their agreement shows little, and RPBE has no dispersion, so it binds large fragments too weakly. A star marks what is adsorbed. Each fragment is alone in its cell on a clean face, where a film that grows is crowded and rough. Energies are electronic, with no zero-point energy unless they say so. The slab is Al60Cu55, with its lowest 80 atoms held, in a cell of 1.23 nm² by 27.5 Å, with a dipole correction. Its k-mesh is 2×2 shifted for structures and 3×3 shifted for energies, which are extrapolated from a Gaussian smearing of 0.2 eV. Each energy had a search for lower electronic states. rev-vdW-DF2's also tested for a magnet, and the other methods have spin only where it found one. Free molecules and solids were relaxed in rev-vdW-DF2 too, in cells and meshes of their own, and each method has one cutoff for them and the slab. Atoms count as bonded within 1.22 times the sum of their covalent radii plus 0.1 Å, and hollows of different stacking aren't told apart. Wavenumbers are with the slab held still, so by the reduced mass the stretch of a bond to one of its atoms is too low, by up to about half where that atom is much the lighter.", "search": "The learned potential PET-MAD relaxed 40 starts, which were made by docking it at random sites. It then tried 16 changes to the lowest. Another learned potential relaxed 96 more starts. DFT relaxed 5 of the proposed structures.", "known_errors": ["Against 9 binding energies of H, O and small molecules on Ru, Rh and Ir, derived from measurements, the mean absolute error was 0.33 eV (29% of the mean size) in rev-vdW-DF2, 0.49 (43%) in r²SCAN+rVV10, 0.33 (29%) in optB88-vdW and 0.29 (25%) in RPBE. In rev-vdW-DF2, all of them were too strong. RPBE's error is mostly that of NH₃ and two alkanes, which it binds too weakly or not at all. In rev-vdW-DF2, 7 differences between them of over 0.2 eV (0.61 on average) were 25% off, and 100% had the right sign. So rev-vdW-DF2 missed our pass mark (0.2 eV and 25%, with differences under 50% off and 85% right in sign). Trends between faces are barely tested. No measured case had a halogen, a precursor or a large ligand, or was on Mo or a compound.", "A random 75 early fragments were searched again, about three times as hard and from another seed. In rev-vdW-DF2 that found a state over 0.1 eV lower (3% of a mean formation energy) in 6 of them, by at most 0.8 eV. The larger ones among them had had about 50 to 65 starts on PET-MAD, where later ones have 112."], "formation_energy_eV": {"reaction": "CH4(g) + NH3(g) → CH2N* + 2.5 H2(g)", "rev-vdW-DF2": 1.0, "r²SCAN+rVV10": 1.32, "optB88-vdW": 0.82, "RPBE": 1.52, "range": "0.70 eV, 60% of their mean size (0.50 eV without RPBE)", "signs": "agree"}, "in_rev-vdW-DF2": {"bonded": "N to 2 Al", "bonds_to_the_slab_Å": {"N4–Al(s)": [2.01, 2.02]}, "own_bonds_Å": {"C1–H2": 1.1, "C1–H3": 1.1, "C1–N4": 1.28}, "bader_charge_e": -0.93, "bader_charges_e": {"C1": 0.66, "H2": 0.03, "H3": 0.03, "N4": -1.66}, "work_function_eV": {"clean": 4.09, "with_it": 3.72}, "largest_move_of_a_slab_atom_Å": 0.52, "wavenumbers_cm-1": "81 159 294 318 394 534 1003 1171 1436 1581 2930 3007", "poses_and_their_eV_above_it_on_the_structures_mesh": [["N to 2 Al", 0.0], ["C to 1 Al; N to 2 Al", 0.18], ["C to 1 Al; N to 2 Al", 0.25], ["C to 1 Al; N to 2 Al and 2 Cu", 0.7], ["C to 1 Cu; N to 2 Al and 1 Cu", 0.7]], "structure_Å": "C1 0.00 0.00 2.73; H2 -0.09 0.94 3.29; H3 0.18 -0.91 3.33; N4 -0.10 -0.04 1.46; Al(s) -0.22 1.50 0.15; Al(s) -0.02 -1.63 0.23"}, "run_times": ["a search for a fragment's poses with the learned potential PET-MAD (119 atoms): 267 s on 16 vCPUs (AMD EPYC).", "relaxations with a learned potential, and not DFT (119 atoms): 14 s on one shared H100.", "rev-vdW-DF2 relaxation of a slab, 6 runs (115 to 119 atoms): 96 to 246 s each on 16 vCPUs (AMD EPYC, Intel Xeon).", "rev-vdW-DF2 single point on a slab, with a search for lower electronic states, 3 runs (115 to 119 atoms): 61 to 696 s each on 16 vCPUs (AMD EPYC, Intel Xeon).", "r²SCAN+rVV10 single point on a slab, with a search for lower electronic states, 2 runs (115 to 119 atoms): 171 to 228 s each on 16 vCPUs (AMD EPYC).", "optB88-vdW single point on a slab, with a search for lower electronic states, 2 runs (115 to 119 atoms): 183 to 266 s each on 16 vCPUs (Intel Xeon).", "RPBE single point on a slab, with a search for lower electronic states, 2 runs (115 to 119 atoms): 43 to 44 s each on 16 vCPUs (AMD EPYC).", "rev-vdW-DF2 force constants of an adsorbate by finite differences in the DFT code (119 atoms): 1,029 s on 16 vCPUs (Intel Xeon)."]}